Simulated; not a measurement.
{"formula": "C32H22CuN8O4S4", "space_group": "P1", "property": "orbital make-up of the electronic states", "method": {"name": "r²SCAN+rVV10, with Löwdin's projections of the states", "program": "our DFT code", "known_error": "In our tests on 61 crystals, our DFT code and VASP agreed within 0.05 eV on a centre and 1 point on a share nine times in ten, but another choice of orbitals often changes a share by 10 to 60% of itself, and typically moves a centre by 0.1 eV, or by 0.3 for an early metal's d and 0.7 for a metal's p."}, "notes": ["Our DFT code projects the states on free atoms' orbitals, made orthogonal by Löwdin's method, and our own script averages over energy, so counts and shares are approximate.", "A shell's centre is the mean energy of the middle 80% of its filled states, over all its element's atoms, and its marks are the means around their 10% and 90% points. Its count includes its share of the bonds, so a formally empty shell has one too.", "What a shell has below the lowest energy that is counted, as in the 2s bands of N, O and F, is left out, so its count can be short.", "Energies are from the valence-band top, and states are counted down to −12 eV. A shell may have gaps between its marks, so its centre is a mean and needn't be a level. Weight in a distant band can pull a mark far out, and the centre too.", "The shares of the highest filled and the lowest empty state are means over any states that are degenerate with them. Those within 0.3 eV can differ, since a flatter band nearby can outweigh that state.", "The rest of the states lies in shells that aren't named, such as most elements' outer s, or in no orbital, as between the atoms. Most metals' empty p shells aren't projected on, so their neighbours' counts and shares take in part of that weight.", "The remaining notes are on the crystal's structure and ground state.", "Without a U, the gap in r²SCAN+rVV10 of a compound with moments on an open d shell can be several times too narrow.", "r²SCAN+rVV10 can choose the wrong magnetic order, or give one to a crystal that really has none."], "caution": "The crystal's structure or ground state is in some doubt; see the notes after the results.", "values": {"filled_shells": {"Cu 3d": {"electrons_per_atom": 9.5, "centre_eV": -3.02, "lower_mark_eV": -4.5, "upper_mark_eV": -1.8}, "C 2p": {"electrons_per_atom": 2.5, "centre_eV": -6.23, "lower_mark_eV": -9.9, "upper_mark_eV": -3.0}, "O 2p": {"electrons_per_atom": 4.3, "centre_eV": -5.12, "lower_mark_eV": -9.8, "upper_mark_eV": -2.9}, "N 2p": {"electrons_per_atom": 2.8, "centre_eV": -5.9, "lower_mark_eV": -9.6, "upper_mark_eV": -3.5}, "H 1s": {"electrons_per_atom": 0.6, "centre_eV": -7.19, "lower_mark_eV": -9.8, "upper_mark_eV": -5.0}, "S 3p": {"electrons_per_atom": 4.3, "centre_eV": -3.13, "lower_mark_eV": -6.6, "upper_mark_eV": -0.6}}, "shares_within_0.3_eV_of_the_valence_band_top_percent": {"S 3p": 65, "Cu 3d": 14, "C 2p": 10, "N 2p": 6, "O 2p": 1, "the rest": 3}, "shares_within_0.3_eV_of_the_conduction_band_bottom_percent": {"O 2p": 34, "C 2p": 27, "N 2p": 22, "S 3p": 8, "Cu 3d": 5, "H 1s": 1, "the rest": 4}, "shares_of_the_highest_filled_state_percent": {"S 3p": 66, "Cu 3d": 21, "N 2p": 4, "C 2p": 3, "the rest": 5}, "shares_of_the_lowest_empty_state_percent": {"O 2p": 26, "N 2p": 19, "S 3p": 19, "C 2p": 18, "Cu 3d": 14, "the rest": 4}, "other_spins_edge_below_the_valence_band_top_eV": 0.23, "other_spins_edge_above_the_conduction_band_bottom_eV": 0.1, "top_and_bottom_have_opposite_spins": true}, "structure": {"cell": {"a": 6.695, "b": 10.437, "c": 11.798, "alpha": 74.71, "beta": 87.37, "gamma": 77.87}, "sites": [["Cu", "1a", 0.0033, -0.0003, 0.0001], ["C", "1a", 0.1065, 0.752, 0.2189], ["C", "1a", 0.1109, 0.691, 0.1279], ["C", "1a", 0.1426, 0.6697, 0.3344], ["C", "1a", 0.1557, 0.5483, 0.151], ["C", "1a", 0.207, 0.672, 0.6943], ["C", "1a", 0.2773, 0.1398, 0.3934], ["C", "1a", 0.296, 0.4322, 0.6957], ["C", "1a", 0.298, 0.2454, 0.4402], ["C", "1a", 0.3264, 0.4931, 0.8714], ["C", "1a", 0.3629, 0.297, 0.7518], ["C", "1a", 0.3904, 0.3591, 0.931], ["C", "1a", 0.3809, 0.7441, 0.6559], ["C", "1a", 0.401, 0.8512, 0.7014], ["C", "1a", 0.4111, 0.2592, 0.8708], ["C", "1a", 0.4153, 0.1047, 0.3097], ["C", "1a", 0.4575, 0.3107, 0.4046], ["C", "1a", 0.5201, 0.7051, 0.5733], ["C", "1a", 0.5534, 0.9234, 0.6612], ["C", "1a", 0.5721, 0.1735, 0.2762], ["C", "1a", 0.5906, 0.7596, 0.1072], ["C", "1a", 0.6099, 0.6612, 0.0455], ["C", "1a", 0.6222, 0.7275, 0.2276], ["C", "1a", 0.6769, 0.7732, 0.535], ["C", "1a", 0.6631, 0.5264, 0.1074], ["C", "1a", 0.6756, 0.5917, 0.2884], ["C", "1a", 0.6873, 0.8836, 0.5779], ["C", "1a", 0.6969, 0.4908, 0.2286], ["C", "1a", 0.7659, 0.3439, 0.293], ["C", "1a", 0.8449, 0.4497, 0.8406], ["C", "1a", 0.8377, 0.3209, 0.663], ["C", "1a", 0.8899, 0.3068, 0.8676], ["C", "1a", 0.8854, 0.2428, 0.7791], ["O", "1a", 0.4987, 0.9279, 0.9368], ["O", "1a", 0.5464, 0.9885, 0.0936], ["O", "1a", 0.8121, 0.0806, 0.5357], ["O", "1a", 0.9973, 0.9048, 0.4897], ["N", "1a", 0.1715, 0.6003, 0.4293], ["N", "1a", 0.1946, 0.4308, 0.1689], ["N", "1a", 0.2802, 0.5271, 0.7557], ["N", "1a", 0.5417, 0.9015, 0.0415], ["N", "1a", 0.5916, 0.2734, 0.3248], ["N", "1a", 0.7975, 0.3844, 0.567], ["N", "1a", 0.8069, 0.5677, 0.8177], ["N", "1a", 0.8431, 0.9615, 0.5317], ["H", "1a", 0.1059, 0.7175, 0.7544], ["H", "1a", 0.1184, 0.6743, 0.6184], ["H", "1a", 0.1552, 0.0851, 0.4216], ["H", "1a", 0.1897, 0.2784, 0.5029], ["H", "1a", 0.2505, 0.4701, 0.604], ["H", "1a", 0.3043, 0.5767, 0.9122], ["H", "1a", 0.2972, 0.8794, 0.7681], ["H", "1a", 0.3746, 0.2219, 0.7025], ["H", "1a", 0.4006, 0.026, 0.2685], ["H", "1a", 0.4188, 0.3335, 0.0246], ["H", "1a", 0.4622, 0.1535, 0.9163], ["H", "1a", 0.4848, 0.3926, 0.4379], ["H", "1a", 0.5059, 0.6209, 0.5389], ["H", "1a", 0.5734, 1.0062, 0.6959], ["H", "1a", 0.592, 0.691, 0.951], ["H", "1a", 0.6087, 0.8077, 0.2715], ["H", "1a", 0.6845, 0.1509, 0.2114], ["H", "1a", 0.687, 0.4476, 0.0611], ["H", "1a", 0.7078, 0.563, 0.382], ["H", "1a", 0.7886, 0.7438, 0.4723], ["H", "1a", 0.8428, 0.3339, 0.3752], ["H", "1a", 0.8681, 0.29, 0.2384], ["S", "1a", 0.0597, 0.9259, 0.1972], ["S", "1a", 0.0653, 0.7837, 0.984], ["S", "1a", 0.9501, 0.217, 0.0112], ["S", "1a", 0.9322, 0.0689, 0.805]], "relaxed_in": "r²SCAN+rVV10", "starting_structure": "a measured one from the Crystallography Open Database"}, "ground_state": {"method": "r²SCAN+rVV10", "program": "our DFT code", "energy_above_hull_meV_per_atom": 365, "magnetic_order": "ferromagnetic", "kind_of_order_is_decided_in_this_method": false}, "notes_on_the_results": {"notes": ["The remaining notes are on the crystal's structure and ground state.", "Its volume ends 6% smaller than in the measured structure from which it began. The calculation leaves out thermal and zero-point expansion.", "The magnetic order is undecided, since the lowest states are too close to rank with confidence.", "The gap depends on the order: in r²SCAN+rVV10 and on the same k-points, another state, with opposed spins and no net moment, has a gap that is 0.08 eV wider."]}, "run_times": {"this_property": ["Our DFT code, r²SCAN+rVV10 single point with density of states (71 atoms, 45 k-points, 270-point k-mesh for the density of states, spin-polarised): 14 min on 16 vCPUs (AMD EPYC)."]}}